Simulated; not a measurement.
{"formula": "Sr3AcFe2O8", "space_group": "Amm2", "property": "phonon spectrum", "method": {"name": "harmonic phonons by finite displacements in r²SCAN+U", "program": "The DFT code for the forces and phonopy 4.13 for the dynamical matrices, with our own scripts for the force constants, their interpolation and the sums", "known_error": "In our tests of r²SCAN on magnetic insulators, mostly with a U, the highest optical frequency at Γ, without any longitudinal shift, was typically 1% from the measured one and at worst 35% (17 crystals), and the entropy, which lacks the spins' part, up to 22% too low (4). Those tests had phonopy's usual interpolation, and not this one, which hasn't been tested against measurement. It's least sure for the softest sound waves, which it can make too stiff or too soft, and so for the displacements, above all in layers, chains or molecules."}, "notes": ["The force constants are from frozen waves at 8 distinct wavevectors, on a superlattice that is at least 10 Å across.", "In its magnetic state the force constants repeat in a cell 2 times the primitive one, in which modes are counted.", "The modes are counted in a larger cell than the crystal's primitive one, and each wave holds several of the crystal's own. So Γ, the zone's boundary and a wave that doubles the cell are here the larger cell's, and no frequency counts as the crystal's value at one of those.", "The sums over the modes are given whether or not the crystal survives to each temperature, and leave out anharmonicity, thermal expansion and the spins' part.", "An instability between the calculated wavevectors could be missed, as could a weak one to a uniform strain.", "The Debye temperature is that of a Debye spectrum with the same mean frequency, and can lie far from the usual one, which rests on the sound waves.", "Wavevectors q are in the reciprocal axes of the conventional cell.", "The vibrations are calculated without spin–orbit coupling, which can shift them with such heavy atoms.", "The remaining notes are on the crystal's structure and ground state.", "In our tests on oxides, the gap in r²SCAN with a U missed measured ones by 0.5 eV on average, and was about as often too wide as too narrow.", "r²SCAN+U can choose the wrong magnetic order, or give one to a crystal that really has none."], "caution": "Some of these results are doubtful; see the notes after them.", "structure": {"cell": {"a": 5.484, "b": 5.484, "c": 12.732}, "sites": [["Sr", "2a", 0, 0, 0], ["Sr", "2a", 0, 0, 0.2835], ["Sr", "2b", 0.5, 0, 0.4977], ["Fe", "2a", 0, 0, 0.6352], ["Fe", "2b", 0.5, 0, 0.1382], ["Ac", "2b", 0.5, 0, 0.7845], ["O", "2a", 0, 0, 0.4803], ["O", "2a", 0, 0, 0.8026], ["O", "2b", 0.5, 0, 0.3021], ["O", "2b", 0.5, 0, 0.9783], ["O", "8f", 0.2537, 0.2493, 0.1415]], "relaxed_in": "r²SCAN+U (U = 2.5 eV on Fe)", "starting_structure": "a guess, made by putting other elements into another crystal's structure, and relaxing or resizing it with learned potentials"}, "values": {"has_imaginary_modes": false, "highest_frequency_cm-1": 677, "dispersion_in_the_larger_cell_cm-1": {"(ζ, 0, 0)": {"ζ = 0": [0, 0, 0, 71, 78, 89, 93, 98, 104, 105, 110, 115, 121, 121, 124, 127, 131, 131, 131, 140, 154, 158, 159, 160, 163, 166, 173, 180, 182, 188, 192, 193, 198, 204, 209, 220, 224, 231, 240, 240, 246, 247, 248, 255, 256, 258, 260, 265, 273, 294, 299, 306, 311, 323, 324, 326, 329, 331, 337, 349, 353, 358, 370, 372, 379, 386, 388, 398, 400, 417, 431, 450, 452, 470, 477, 488, 494, 501, 514, 581, 588, 590, 605, 630], "ζ = 1/4*": [48, 50, 74, 75, 79, 94, 100, 100, 103, 108, 110, 118, 118, 120, 121, 123, 125, 129, 143, 151, 160, 163, 164, 168, 171, 174, 177, 180, 189, 193, 195, 199, 208, 216, 217, 217, 220, 236, 242, 243, 253, 257, 259, 263, 266, 270, 275, 278, 283, 294, 303, 304, 317, 322, 327, 331, 332, 347, 347, 352, 358, 361, 365, 371, 377, 381, 393, 405, 418, 420, 433, 445, 447, 468, 481, 482, 486, 509, 530, 569, 579, 586, 611, 642], "ζ = 1/2": [72, 73, 75, 79, 84, 97, 103, 104, 106, 107, 111, 112, 113, 116, 120, 128, 129, 132, 147, 149, 163, 164, 165, 168, 170, 182, 184, 186, 189, 192, 192, 193, 219, 219, 221, 227, 232, 242, 252, 255, 257, 262, 266, 270, 272, 279, 281, 285, 299, 304, 313, 319, 322, 323, 329, 331, 332, 336, 337, 353, 353, 357, 361, 366, 370, 387, 409, 412, 432, 434, 439, 445, 464, 467, 470, 477, 498, 521, 524, 568, 571, 578, 583, 677]}, "(0, ζ, 0)": {"ζ = 0": [0, 0, 0, 71, 78, 89, 93, 98, 104, 105, 110, 115, 121, 121, 124, 127, 131, 131, 131, 140, 154, 158, 159, 160, 163, 166, 173, 180, 182, 188, 192, 193, 198, 204, 209, 220, 224, 231, 240, 240, 246, 247, 248, 255, 256, 258, 260, 265, 273, 294, 299, 306, 311, 323, 324, 326, 329, 331, 337, 349, 353, 358, 370, 372, 379, 386, 388, 398, 400, 417, 431, 450, 452, 470, 477, 488, 494, 501, 514, 581, 588, 590, 605, 630], "ζ = 1/2*": [42, 42, 74, 74, 77, 87, 93, 96, 103, 105, 112, 115, 118, 121, 123, 126, 127, 130, 130, 143, 156, 160, 161, 164, 166, 173, 175, 181, 182, 183, 185, 191, 192, 197, 204, 217, 220, 237, 238, 241, 243, 249, 250, 254, 256, 259, 265, 266, 269, 301, 306, 310, 318, 322, 325, 331, 332, 341, 347, 353, 358, 364, 375, 376, 383, 385, 388, 395, 398, 414, 436, 450, 458, 475, 479, 483, 500, 515, 523, 583, 590, 590, 605, 632], "ζ = 1": [64, 65, 71, 78, 89, 90, 91, 104, 105, 110, 110, 115, 116, 118, 125, 130, 130, 134, 141, 142, 150, 155, 157, 160, 163, 165, 165, 173, 180, 182, 188, 193, 193, 202, 210, 219, 222, 230, 234, 235, 240, 241, 250, 256, 257, 264, 266, 267, 269, 300, 305, 310, 315, 324, 325, 330, 330, 337, 348, 353, 357, 370, 374, 379, 388, 389, 395, 406, 417, 431, 431, 450, 464, 477, 481, 487, 502, 514, 554, 582, 589, 590, 604, 630]}, "(0, 0, ζ)": {"ζ = 0": [0, 0, 0, 71, 78, 89, 93, 98, 104, 105, 110, 115, 121, 121, 124, 127, 131, 131, 131, 140, 154, 158, 159, 160, 163, 166, 173, 180, 182, 188, 192, 193, 198, 204, 209, 220, 224, 231, 240, 240, 246, 247, 248, 255, 256, 258, 260, 265, 273, 294, 299, 306, 311, 323, 324, 326, 329, 331, 337, 349, 353, 358, 370, 372, 379, 386, 388, 398, 400, 417, 431, 450, 452, 470, 477, 488, 494, 501, 514, 581, 588, 590, 605, 630], "ζ = 1/2*": [42, 42, 74, 74, 77, 87, 93, 96, 103, 105, 112, 115, 118, 121, 123, 126, 127, 130, 130, 143, 156, 160, 161, 164, 166, 173, 175, 181, 182, 183, 185, 191, 192, 197, 204, 217, 220, 237, 238, 241, 243, 249, 250, 254, 256, 259, 265, 266, 269, 301, 306, 310, 318, 322, 325, 331, 332, 341, 347, 353, 358, 364, 375, 376, 383, 385, 388, 395, 398, 414, 436, 450, 458, 475, 479, 483, 500, 515, 523, 583, 590, 590, 605, 632], "ζ = 1": [64, 65, 71, 78, 89, 90, 91, 104, 105, 110, 110, 115, 116, 118, 125, 130, 130, 134, 141, 142, 150, 155, 157, 160, 163, 165, 165, 173, 180, 182, 188, 193, 193, 202, 210, 219, 222, 230, 234, 235, 240, 241, 250, 256, 257, 264, 266, 267, 269, 300, 305, 310, 315, 324, 325, 330, 330, 337, 348, 353, 357, 370, 374, 379, 388, 389, 395, 406, 417, 431, 431, 450, 464, 477, 481, 487, 502, 514, 554, 582, 589, 590, 604, 630]}}, "density_of_states": {"bin_width_cm-1": 40, "percent_of_modes": [0, 5, 11, 9, 13, 8, 11, 6, 9, 7, 5, 5, 3, 1, 4, 2, 0]}, "mean_frequency_cm-1": 276, "mean_frequency_by_element_cm-1": {"Sr": 140, "Fe": 281, "Ac": 103, "O": 347}, "debye_temperature_of_the_mean_frequency_K": 530, "widest_gap_cm-1": 0, "zero_point_energy_meV_per_atom": 51.3, "vibrational_free_energy_meV_per_atom": {"50 K": 51, "100 K": 49, "200 K": 37, "298 K": 17, "600 K": -85, "1000 K": -277}, "vibrational_entropy_J_per_K_mol_atoms": {"50 K": 1.6, "100 K": 6.2, "200 K": 16.0, "298 K": 23.8, "600 K": 39.7, "1000 K": 52.1}, "isochoric_heat_capacity_J_per_K_mol_atoms": {"50 K": 3.8, "100 K": 10.2, "200 K": 17.9, "298 K": 21.1, "600 K": 23.8, "1000 K": 24.5}, "isochoric_specific_heat_at_298_K_J_per_g_K": 0.404, "mean_on_site_force_constant_N_per_m": {"Sr": 114, "Fe": 300, "Ac": 182, "O": 130}, "rms_displacement_along_one_axis_at_298_K_Å": {"Sr": 0.077, "Fe": 0.062, "Ac": 0.069, "O": 0.087}, "rms_displacement_along_one_axis_at_0_K_Å": {"Sr": 0.039, "Fe": 0.036, "Ac": 0.029, "O": 0.06}, "rms_displacement_by_axis_at_298_K_Å": {"Sr": {"a": 0.081, "b": 0.081, "c": 0.068}, "Fe": {"a": 0.056, "b": 0.057, "c": 0.072}, "Ac": {"a": 0.074, "b": 0.072, "c": 0.059}, "O": {"a": 0.088, "b": 0.088, "c": 0.085}}}, "ground_state": {"method": "r²SCAN+U", "program": "dft", "energy_above_hull_meV_per_atom": 4, "magnetic_order": "antiferromagnetic"}, "notes_on_the_results": {"notes": ["For the interpolation, each force constant is shared among its pair's periodic images, with weights that fall as the seventh power of their distance, and the shares are then adjusted to meet Born and Huang's conditions of rotational invariance and zero stress. That leaves the modes at the superlattice's own wavevectors as they were calculated.", "No Born charges could be had, so the LO–TO splitting is left out near Γ, and the top of each band of modes may be too low. So may the highest frequency, and any gap between the bands may be too wide or not be real.", "At Γ the optical modes are at 71, 78, 89, 93, 98, 104, 105, 110, 115, 121, 121, 124, 127, 131, 131, 131, 140, 154, 158, 159, 160, 163, 166, 173, 180, 182, 188, 192, 193, 198, 204, 209, 220, 224, 231, 240, 240, 246, 247, 248, 255, 256, 258, 260, 265, 273, 294, 299, 306, 311, 323, 324, 326, 329, 331, 337, 349, 353, 358, 370, 372, 379, 386, 388, 398, 400, 417, 431, 450, 452, 470, 477, 488, 494, 501, 514, 581, 588, 590, 605 and 630 cm⁻¹.", "On the zone's boundary, where a wave doubles the cell, the lowest mode at each point is 49 cm⁻¹ at q = (0, 1/4, 1/4), 62 cm⁻¹ at q = (1/2, 0, 1), 64 cm⁻¹ at q = (0, 1/4, 3/4), 64 cm⁻¹ at q = (0, 0, 1), 69 cm⁻¹ at q = (1/2, 1/4, 3/4), 72 cm⁻¹ at q = (1/2, 0, 0) and 73 cm⁻¹ at q = (1/2, 1/4, 1/4). The softest has 39% of its kinetic energy on Ac, 32% on Sr, 15% on O and 13% on Fe. Ac moves furthest.", "The spectrum has no gap wider than 6 cm⁻¹.", "The forces are those of its calculated antiferromagnetic order at 0 K.", "The dispersion's lines are in the reciprocal axes of the conventional cell, and run from Γ up to the wave that doubles the cell in which modes are counted, so each point also has the modes that are folded onto it. A point with * is interpolated, which is least sure for the lowest branches, and can make a real mode imaginary, or an imaginary one real. The moments make some equivalent directions unlike. Each line is only one of those, and its indices don't say which. Without the LO–TO splitting, its longitudinal modes may be too low at ζ = 0, and any interpolated point is less sure.", "The remaining notes are on the crystal's structure and ground state.", "In its magnetic order, a distortion shifts atoms by up to 0.07 Å, which is averaged out in the structure that is given."]}, "run_times": {"this_property": ["r²SCAN+U single point, 127 runs (56 atoms, 72 k-points, spin-polarised): 3.5 to 28 min each on 16 vCPUs, summing to 28 h.", "r²SCAN+U single point, 252 runs (112 atoms, 36 k-points, spin-polarised): 7.2 to 35 min each on 32 vCPUs, summing to 76 h.", "PBEsol+U single point, 8 runs (56 atoms, spin-polarised): from 75 s (20 k-points) to 5.8 min (60 k-points) on 16 vCPUs, summing to 21 min.", "PBEsol+U search for the lowest filling of the orbitals (56 atoms, 4 k-points, spin-polarised, light settings): 2.8 min on 4 vCPUs (Intel Xeon).", "PBEsol+U relaxation (56 atoms, 36 k-points, spin-polarised, 7 steps): 28 min on 16 vCPUs (Intel Xeon).", "PBEsol+U single point with band energies, 5 runs (56 atoms, 60 k-points, spin-polarised): from 6.1 min (bands at 6 k-points) to 18 min (bands at 75 k-points) on 16 vCPUs (Intel Xeon), summing to 53 min.", "PBEsol+U DFPT permittivity and Born charges with their ground state (56 atoms, 60 k-points, 192-point k-mesh for the field's response in a reduced basis, spin-polarised): 85 min on 32 vCPUs (Intel Xeon).", "phonopy, phonon spectrum and thermal properties from given force constants (28 atoms): 3 s on 4 vCPUs (Intel Xeon).", "phonopy, phonon spectrum and thermal properties from given force constants (28 atoms): 10 s on 1 vCPU (Intel Xeon).", "phonopy, phonon density of states from given force constants (28 atoms): 3 s on 1 vCPU (Intel Xeon).", "phonopy, phonon dispersion from given force constants (28 atoms): 1 s on 1 vCPU (Intel Xeon).", "Together these used 2938 vCPU-hours."]}}